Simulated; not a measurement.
{"formula": "Zn2Al2S5", "space_group": "P2_1", "property": "second-order optical susceptibility", "method": {"name": "r²SCAN perturbation theory to third order, for the electrons at low frequency with the ions held", "program": "The DFT code, with our own scripts for the figures over directions", "known_error": "In our tests on 17 crystals with gaps over 1.5 eV in r²SCAN, a main entry was typically 15% from the one measured with infrared light and at worst 3 times it, in NaNO₂, and small entries were far rougher."}, "notes": ["The response has local fields but no excitons, and keeps r²SCAN's own gap, which is about 3.7 eV on its k-mesh, though a mesh can miss the band edges.", "d is half of χ⁽²⁾, in Voigt's notation with x along a, y along b and z normal to both. Symmetry, and Kleinman's at low frequency, gives the entries that aren't listed, and all change sign in the inverted crystal.", "A powder's d is Kurtz and Perry's root mean square over orientations, which ignores phase matching. The largest d is a size, without its sign.", "Miller's ratio is the powder's d over the cube of the mean linear susceptibility.", "The remaining notes are on the crystal's structure and ground state.", "The gap in r²SCAN is typically 20 to 30% too narrow, by our tests."], "structure": {"cell": {"a": 6.508, "b": 6.148, "c": 9.895, "beta": 109.16}, "sites": [["Zn", "2a", 0.0304, 0, 0.3893], ["Zn", "2a", 0.2388, 0.9863, 0.8077], ["Al", "2a", 0.1614, 0.4996, -0.0001], ["Al", "2a", 0.3712, 0.4972, 0.3968], ["S", "2a", 0.0406, 0.6156, 0.4009], ["S", "2a", 0.1639, 0.1299, 0.0037], ["S", "2a", 0.2433, 0.6119, 0.8091], ["S", "2a", 0.3758, 0.1286, 0.4057], ["S", "2a", 0.4276, 0.6228, 0.1983]], "relaxed_in": "r²SCAN", "starting_structure": "a calculated one from the Materials Project"}, "values": {"powder_d_pm_per_V": 4.24, "largest_d_with_pump_and_harmonic_polarised_alike_pm_per_V": 7.71, "light_polarised_for_that_d": "along b", "d_pm_per_V": {"d22": -7.71, "d23": 4.05, "d16": 3.76, "d14": 0.1}, "refractive_indices_for_light_polarised": {"at θ = 31° from z and φ = 180° from x": 2.192, "at θ = 59° from z and φ = 0° from x": 2.194, "along b": 2.212}, "miller_ratio_pm_per_V": 0.075}, "ground_state": {"method": "r²SCAN", "program": "dft", "energy_above_hull_meV_per_atom": 15, "magnetic_order": "none"}, "run_times": {"this_property": ["r²SCAN DFPT Raman tensors and χ⁽²⁾ with their ground state (18 atoms, 18 k-points, further k-points of its own for the field's response): 4.3 min on 16 vCPUs (Intel Xeon)."]}}